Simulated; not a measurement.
{"material": "amorphous SiO₂/largely crystalline HfO₂ with an oxide layer of 50% Mo and 50% Y", "family": "dipole layers between amorphous silica and largely crystalline hafnia", "design": {"dopant": "Y", "codopant": "Mo", "share": 50}, "added_cations_1e14_per_cm2": {"Mo": 3.63, "Y": 3.63}, "method": "Learned potentials made this structure. NEP89 quenched the two films, and PET-MAD relaxed them, and then, with every mass set to 25 u, melted the middle of the stack at 5000 K, held it at 3200 K for 4.5 ps, cooled it to 1400 K in 9 ps and then to 100 K, and relaxed it. r²SCAN at 500 eV (PAW, Γ point, dipole correction) then relaxed it for up to 12 steps, towards 0.12 eV/Å. Atoms tagged 0 stayed where the potentials put them, and those tagged 2 moved as one body. The undoped stacks' and crystalline oxides' values were calculated beforehand in the DFT code, with the same PAW files. A threshold shift is the vacuum step of a blank, which is the same stack with a layer of HfO₂, less this stack's.", "check_against_measurements": "This method missed its check: for six elements, differences between mean shifts were 0.32 V off, where 0.25 was allowed and predicting no change gives 0.44. That supports a large change's direction, and not its size. The other quantities are unchecked. No measured shift was compared for Mo. Measured with Y alone, in other stacks: −0.14 V for 0.1 nm of its oxide, and −0.22 V for 0.7 nm (Zheng et al., IEEE Transactions on Electron Devices, 2022).", "limits": "There is no silicon channel, gate metal or fixed charge, and the layer was put at the interface by hand. The potentials have no explicit long-range electrostatics. PET-MAD's energies favour large dipoles more than r²SCAN's do, so it probably exaggerates differences between layers. The slab's free faces can set its gap. The melt's height is fixed by an assumed volume for each oxide, which the added thickness mostly repeats.", "note": "This is one small glass. Its step scatters from glass to glass by 0.6 to 1.2 V, depending on the layer, so only the mean of many is a prediction. A state's shares are as the DFT code divides it among the atoms, and another division would give other shares.", "zero_of_the_shifts": "The blank only adds HfO₂ to HfO₂, which should shift nothing, yet its vacuum step lies 0.26 ± 0.05 V from that of the stack with no layer, for an unknown cause. So the zero of these shifts is unsure by about that much, and those from the blank were mostly more negative than the measured ones. This layer's mean shift is negative from the blank and positive from the stack with no layer, so the calculation doesn't show which way it moves a threshold.", "threshold_shift_of_all_cells_V": {"mean": -0.226, "standard_error": 0.074, "cells": 128, "mean_from_the_stack_with_no_layer": 0.039}, "r2SCAN": {"vacuum_step_hafnia_less_silica_eV": -1.352, "slab_gap_eV": 2.491, "highest_filled_state_shares": {"O": 0.95, "Si": 0.0, "Hf": 0.04, "Mo": 0.0, "Y": 0.0}, "lowest_empty_state_shares": {"O": 0.36, "Si": 0.0, "Hf": 0.03, "Mo": 0.61, "Y": 0.0}, "threshold_shift_V": -0.109, "largest_force_left_eV_per_angstrom": 0.089, "dopants": {"Mo": {"effective_coordination_number": 4.06, "oxygen_bond_angstrom": 1.801, "share_of_its_oxygens_on_Si": 0.12, "share_of_its_oxygens_on_Hf": 0.41}, "Y": {"effective_coordination_number": 4.47, "oxygen_bond_angstrom": 2.217, "share_of_its_oxygens_on_Si": 0.56, "share_of_its_oxygens_on_Hf": 0.17}}, "Si_O_Si_bridges": 43, "oxygens_on_one_Si": 10, "O_O_bonds": 0}, "structure_from_the_learned_potentials": {"cell_angstrom": [10.5, 10.5, 30.0], "elements": "O Si O O O O O O O O O O O Si Si Si O O Si Si O O O O Si Si O Si Si O Si O Si O O O O Si O Si Si O O O Si O O O O O Si O O O O O O O Si O Si O Si O O Si Si Si Si O O O Hf O O Hf Hf O O O O O O O O O O O O Hf O O O Hf O Hf O O O O O O Hf O Hf O O Hf Hf Hf O O Hf O O O Hf Hf O O O O Hf O Hf Hf O Hf O Hf O Hf O O Hf Hf O O O Hf O O O Hf O Mo Y O O O Mo O O O O O O O O O Y Y Mo Mo O O O O O Y", "tags": "01100111000100001100110111110001100100111000001010010110000111100011001111121122222111212221111211212221112211212222112211212122112221122211121211111111111111111111111111", "positions_angstrom": [[9.02, 7.674, 6.098], [7.497, 7.977, 12.113], [3.494, 7.165, 10.655], [6.569, 7.898, 8.708], [5.704, 0.952, 7.75], [1.486, 8.771, 12.807], [6.516, 2.425, 16.439], [2.701, 1.872, 9.57], [7.184, 9.766, 6.16], [5.627, 4.313, 5.532], [6.888, 3.154, 7.417], [2.776, 4.709, 9.397], [9.786, 10.264, 6.058], [10.114, 6.482, 6.436], [3.222, 9.884, 6.378], [6.782, 3.162, 5.788], [7.756, 9.508, 12.606], [7.863, 0.078, 16.778], [4.653, 4.762, 6.798], [9.652, 3.538, 6.073], [5.595, 5.588, 10.252], [3.79, 9.517, 11.905], [3.261, 10.345, 7.93], [5.914, 2.861, 9.756], [2.204, 1.838, 14.053], [2.434, 6.259, 9.791], [1.789, 10.019, 10.321], [2.158, 9.97, 11.898], [9.175, 4.836, 8.695], [6.327, 1.685, 5.298], [5.993, 0.391, 6.226], [7.2, 10.209, 10.136], [4.252, 7.875, 11.884], [0.166, 2.249, 5.931], [3.303, 5.57, 6.373], [8.087, 6.903, 13.104], [5.41, 5.811, 7.764], [2.508, 6.942, 6.79], [5.848, 7.879, 11.884], [5.577, 4.044, 10.866], [7.718, 8.857, 9.408], [2.224, 7.022, 8.383], [3.272, 8.268, 6.298], [9.987, 6.098, 8.028], [8.67, 9.215, 6.589], [1.891, 0.118, 5.757], [8.228, 7.886, 10.628], [4.352, 3.371, 7.634], [6.308, 1.112, 12.327], [10.084, 5.055, 5.626], [0.534, 0.724, 6.46], [9.713, 4.347, 10.137], [1.067, 7.062, 6.079], [1.406, 3.515, 11.215], [0.299, 7.11, 17.319], [8.748, 9.251, 8.21], [8.274, 3.358, 5.217], [9.363, 3.619, 7.656], [5.638, 2.512, 8.223], [4.05, 3.573, 11.277], [7.543, 0.341, 11.637], [3.673, 7.402, 13.33], [0.366, 4.769, 11.219], [4.597, 10.316, 5.658], [0.81, 0.624, 8.09], [6.348, 6.304, 8.964], [2.754, 3.333, 10.324], [2.472, 8.243, 14.076], [2.168, 0.381, 8.98], [7.698, 5.417, 8.959], [8.796, 1.338, 11.603], [1.114, 6.145, 10.755], [0.257, 7.607, 19.434], [7.31, 8.876, 21.036], [9.113, 9.001, 19.089], [2.052, 0.785, 24.35], [2.055, 10.293, 20.6], [3.764, 6.163, 20.85], [3.8, 7.184, 24.782], [3.8, 9.991, 24.723], [7.299, 9.993, 24.731], [7.302, 1.934, 24.781], [3.801, 4.741, 24.728], [9.045, 1.235, 19.157], [0.378, 6.182, 20.887], [5.515, 6.361, 19.056], [9.041, 4.788, 22.774], [2.103, 8.969, 19.074], [9.05, 7.509, 22.967], [9.05, 0.787, 24.353], [5.549, 10.036, 22.769], [10.199, 4.861, 15.475], [3.757, 3.617, 21.077], [5.638, 10.214, 20.632], [0.321, 8.911, 21.07], [2.051, 6.036, 24.355], [9.042, 6.514, 19.255], [5.49, 8.872, 19.131], [9.04, 10.037, 22.769], [7.308, 0.953, 21.023], [7.299, 4.744, 24.736], [5.55, 4.788, 22.774], [5.552, 0.786, 24.354], [4.122, 1.297, 17.441], [5.512, 4.979, 20.616], [0.096, 2.699, 17.193], [3.801, 1.932, 24.781], [0.302, 3.372, 23.255], [0.235, 2.42, 19.353], [2.056, 4.993, 20.661], [2.048, 4.783, 22.772], [5.538, 3.406, 19.206], [3.803, 8.622, 23.252], [2.052, 2.257, 22.963], [5.551, 7.509, 22.969], [2.048, 10.032, 22.768], [3.855, 7.619, 19.398], [9.039, 5.088, 20.688], [0.299, 9.991, 24.72], [0.302, 7.184, 24.781], [3.911, 0.904, 20.541], [0.35, 0.94, 20.857], [0.302, 8.621, 23.251], [2.052, 3.642, 19.139], [7.301, 3.377, 23.258], [9.089, 10.324, 20.645], [7.302, 7.185, 24.783], [3.802, 3.373, 23.255], [0.306, 3.642, 21.072], [7.408, 2.412, 19.587], [0.303, 1.932, 24.78], [9.05, 6.038, 24.358], [5.553, 2.259, 22.969], [2.063, 6.385, 18.952], [7.233, 7.561, 19.362], [5.552, 6.037, 24.359], [9.051, 2.261, 22.967], [0.3, 4.742, 24.726], [3.804, 8.898, 21.09], [3.672, 2.429, 19.256], [7.281, 3.657, 21.162], [2.051, 7.506, 22.965], [8.989, 3.72, 19.213], [7.3, 8.626, 23.255], [9.233, 8.483, 15.258], [0.091, 3.124, 15.47], [4.858, 0.295, 13.608], [5.592, 10.325, 15.61], [0.095, 9.83, 17.141], [1.391, 1.311, 15.384], [8.915, 9.16, 16.857], [7.224, 6.116, 20.881], [1.366, 3.253, 14.009], [7.701, 7.88, 17.37], [3.385, 7.608, 17.17], [10.066, 4.901, 12.602], [1.922, 1.136, 18.9], [9.176, 2.489, 14.667], [6.626, 4.013, 12.051], [1.593, 7.185, 14.964], [9.888, 6.624, 14.15], [2.17, 10.418, 16.928], [1.963, 6.554, 16.874], [5.918, 0.934, 16.947], [2.999, 9.507, 14.899], [6.25, 0.82, 18.811], [2.039, 0.88, 12.677], [2.3, 4.913, 16.615], [3.773, 1.946, 14.252], [8.448, 3.176, 12.545]]}, "structure_after_r2SCAN": {"cell_angstrom": [10.5, 10.5, 30.0], "elements": "O Si O O O O O O O O O O O Si Si Si O O Si Si O O O O Si Si O Si Si O Si O Si O O O O Si O Si Si O O O Si O O O O O Si O O O O O O O Si O Si O Si O O Si Si Si Si O O O Hf O O Hf Hf O O O O O O O O O O O O Hf O O O Hf O Hf O O O O O O Hf O Hf O O Hf Hf Hf O O Hf O O O Hf Hf O O O O Hf O Hf Hf O Hf O Hf O Hf O O Hf Hf O O O Hf O O O Hf O Mo Y O O O Mo O O O O O O O O O Y Y Mo Mo O O O O O Y", "tags": "01100111000100001100110111110001100100111000001010010110000111100011001111121122222111212221111211212221112211212222112211212122112221122211121211111111111111111111111111", "positions_angstrom": [[9.02, 7.674, 6.098], [7.58, 7.916, 12.076], [3.542, 7.128, 10.565], [6.569, 7.898, 8.708], [5.704, 0.952, 7.75], [1.619, 8.691, 12.708], [6.658, 2.205, 16.132], [2.735, 1.848, 9.568], [7.184, 9.766, 6.16], [5.627, 4.313, 5.532], [6.888, 3.154, 7.417], [2.782, 4.679, 9.37], [9.786, 10.264, 6.058], [10.114, 6.482, 6.436], [3.222, 9.884, 6.378], [6.782, 3.162, 5.788], [7.759, 9.458, 12.594], [8.053, -0.079, 16.558], [4.653, 4.762, 6.798], [9.652, 3.538, 6.073], [5.602, 5.57, 10.246], [3.917, 9.437, 11.798], [3.261, 10.345, 7.93], [5.919, 2.843, 9.757], [2.42, 1.738, 13.956], [2.438, 6.223, 9.77], [1.839, 9.959, 10.277], [2.284, 9.894, 11.825], [9.175, 4.836, 8.695], [6.327, 1.685, 5.298], [5.993, 0.391, 6.226], [7.22, 10.185, 10.145], [4.354, 7.788, 11.778], [0.166, 2.249, 5.931], [3.303, 5.57, 6.373], [8.168, 6.845, 13.063], [5.41, 5.811, 7.764], [2.508, 6.942, 6.79], [5.947, 7.806, 11.796], [5.598, 4.033, 10.867], [7.734, 8.838, 9.399], [2.224, 7.022, 8.383], [3.272, 8.268, 6.298], [9.987, 6.098, 8.028], [8.67, 9.215, 6.589], [1.891, 0.118, 5.757], [8.314, 7.882, 10.595], [4.352, 3.371, 7.634], [6.616, 1.218, 12.355], [10.084, 5.055, 5.626], [0.534, 0.724, 6.46], [9.724, 4.337, 10.12], [1.067, 7.062, 6.079], [1.418, 3.46, 11.178], [0.517, 6.951, 17.08], [8.748, 9.251, 8.21], [8.274, 3.358, 5.217], [9.363, 3.619, 7.656], [5.638, 2.512, 8.223], [4.065, 3.565, 11.27], [7.719, 0.288, 11.601], [3.788, 7.269, 13.2], [0.38, 4.706, 11.208], [4.597, 10.316, 5.658], [0.81, 0.624, 8.09], [6.348, 6.304, 8.964], [2.775, 3.313, 10.308], [2.585, 8.095, 13.943], [2.168, 0.381, 8.98], [7.698, 5.417, 8.959], [9.019, 1.206, 11.518], [1.143, 6.091, 10.771], [0.477, 7.363, 19.18], [7.546, 8.628, 20.773], [9.332, 8.762, 18.846], [2.292, 0.534, 24.09], [2.299, 10.035, 20.349], [4.0, 5.914, 20.572], [4.041, 6.933, 24.522], [4.041, 9.74, 24.463], [7.54, 9.742, 24.47], [7.543, 1.683, 24.521], [4.042, 4.491, 24.468], [9.278, 0.991, 18.934], [0.602, 5.938, 20.637], [5.764, 6.112, 18.793], [9.282, 4.537, 22.514], [2.363, 8.74, 18.79], [9.29, 7.258, 22.707], [9.291, 0.536, 24.093], [5.79, 9.785, 22.509], [10.261, 4.664, 15.411], [3.996, 3.371, 20.826], [5.874, 9.962, 20.376], [0.569, 8.662, 20.805], [2.292, 5.785, 24.095], [9.272, 6.264, 18.994], [5.724, 8.629, 18.863], [9.28, 9.786, 22.509], [7.527, 0.709, 20.772], [7.539, 4.493, 24.476], [5.79, 4.537, 22.514], [5.793, 0.536, 24.094], [4.324, 1.082, 17.216], [5.753, 4.738, 20.355], [0.288, 2.468, 17.022], [4.041, 1.681, 24.52], [0.542, 3.122, 22.995], [0.466, 2.169, 19.136], [2.283, 4.758, 20.406], [2.289, 4.533, 22.512], [5.772, 3.173, 18.95], [4.043, 8.371, 22.992], [2.292, 2.006, 22.703], [5.792, 7.258, 22.709], [2.289, 9.782, 22.507], [4.098, 7.364, 19.121], [9.269, 4.846, 20.433], [0.539, 9.74, 24.46], [0.542, 6.933, 24.52], [4.158, 0.65, 20.292], [0.585, 0.683, 20.627], [0.542, 8.37, 22.991], [2.296, 3.415, 18.89], [7.542, 3.126, 22.998], [9.32, 10.082, 20.404], [7.543, 6.934, 24.523], [4.042, 3.122, 22.994], [0.544, 3.402, 20.824], [7.64, 2.167, 19.336], [0.543, 1.682, 24.52], [9.29, 5.787, 24.098], [5.794, 2.009, 22.709], [2.264, 6.146, 18.706], [7.472, 7.316, 19.096], [5.792, 5.786, 24.098], [9.292, 2.01, 22.706], [0.54, 4.491, 24.466], [4.038, 8.64, 20.823], [3.907, 2.196, 19.034], [7.514, 3.416, 20.904], [2.291, 7.256, 22.705], [9.21, 3.478, 18.972], [7.541, 8.375, 22.995], [9.486, 8.437, 15.028], [0.27, 2.961, 15.321], [5.086, 0.188, 13.43], [5.771, 10.072, 15.399], [0.283, 9.698, 16.986], [1.584, 1.164, 15.234], [9.129, 9.022, 16.649], [7.459, 5.88, 20.624], [1.596, 3.16, 13.931], [7.955, 7.683, 17.103], [3.668, 7.234, 16.908], [10.086, 4.771, 12.598], [2.16, 0.915, 18.705], [9.385, 2.279, 14.509], [6.677, 4.003, 12.02], [1.719, 6.986, 14.772], [9.94, 6.446, 14.143], [2.354, 10.242, 16.743], [2.169, 6.308, 16.645], [6.102, 0.718, 16.701], [3.141, 9.32, 14.799], [6.462, 0.588, 18.555], [2.216, 0.814, 12.575], [2.4, 4.653, 16.344], [3.994, 1.786, 14.158], [8.434, 2.992, 12.502]]}, "run_times": ["melt and quench of 2 cells with the learned potential PET-MAD, 64 runs (170 atoms): 2,051 to 5,493 s each on 4 vCPUs (AMD EPYC, Intel Xeon).", "r²SCAN relaxation, 128 runs (170 atoms): 131 to 1,350 s each on 16 vCPUs (AMD EPYC, Intel Xeon).", "HSE06 single point, 4 runs (170 atoms): 487 to 845 s each on 16 vCPUs (AMD EPYC, Intel Xeon)."]}